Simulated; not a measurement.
{"title": "AlCH₃(g) → AlCH₃*, on H-covered InN(000-1)", "sort": "adsorption of a growth species", "process": "epitaxy on InN from the vapour, or its doping, pretreatment or contamination", "equation": "AlCH₃(g) → AlCH₃*", "surface": "H-covered InN(000-1): the face that ends in N. Three top atoms in four bear H. In the equation, * marks a group on the surface.", "molecules": ["monomethylaluminium"], "series": [{"series": "adsorption of a growth species, as the crystal changes (reaction: AlCH₃(g) → AlCH₃*; face: (000-1); cover: H; with one top atom in four uncovered)", "what_changes": "the crystal", "here": "InN"}, {"series": "adsorption of a growth species, as the reaction changes (crystal: InN; face: (000-1); cover: H; with one top atom in four uncovered)", "what_changes": "the reaction", "here": "AlCH₃(g) → AlCH₃*"}, {"series": "adsorption of a growth species, as the face changes (reaction: AlCH₃(g) → AlCH₃*; crystal: InN; cover: H)", "what_changes": "the face", "here": "(000-1), with one top atom in four uncovered"}], "method": {"slab": "The slab has 8 atomic layers, and was built at the bulk's r²SCAN+rVV10 lattice constants. Its lowest two layers are held, as is the underside's ending of H on three dangling bonds in four and NH₃ on the fourth. The top's reconstruction and cover were chosen, and weren't tested against others. For this record DFT relaxed all but the 45 held atoms of the slab's 126 (In₄₈N₅₁H₂₇), in a periodic cell of 12.25 by 12.25 Å at 120° (1.30 nm²) that is 27.5 Å high.", "dft": "Plane-wave PAW DFT in our DFT code, with a cutoff of 510 eV (around which the plane waves fade out), a 2×2 mesh of k-points shifted from Γ by 0.5 and 0.5 of a step, Gaussian smearing of 0.02 eV and a dipole correction. Each gas is one molecule in a box, at the same cutoff. Structures were converged on r²SCAN+rVV10's own forces, to 0.03 eV/Å unless a doubt says otherwise, by our optimiser, in which a learned potential only chooses the next point. Each energy is then a single point with a search for lower electronic states, magnetic ones included. The values in HSE06-D3(BJ), rev-vdW-DF2, RPBE and ωB97M-V are such single points on r²SCAN+rVV10's structures, and not those methods' own minima or saddles. RPBE has no dispersion term, so can put a state that dispersion binds, as it does a large adsorbed molecule, far too high.", "search": "Where a state's sites or forms were searched, that was done with the potential PET-MAD (PET-MAD-S 1.6, learned from r²SCAN without spin), with D3(BJ) added. DFT relaxed the lowest few, and its lowest is given, passing over any that were seen to have split or swapped atoms. A lower form may exist."}, "known_errors": ["This sort of step hasn't been checked against measurements. Where 17 of our saddles' energies from the gas were set against experiments, mostly for small molecules on silicon and metals, r²SCAN+rVV10 was off by 0.38 eV on average (70% of their mean size), and too low in 16. On the same structures the error was 0.30 eV (55%) in rev-vdW-DF2, 0.28 eV (51%) in RPBE.", "On our structures, mostly of non-metals, VASP's single points repeated 133 of r²SCAN+rVV10's barriers to 0.008 eV on average (1% of their mean size), and 159 reaction energies to 0.012 eV (1%). A finer k-mesh moved such values by under 0.01 eV on average (under 1%), and by 0.17 eV at most.", "Energies are electronic ones, extrapolated to no smearing, with no zero-point, thermal or entropy terms and no spin–orbit coupling. They hold for this slab and coverage, and the slab's size wasn't varied for this case."], "doubts": ["Some of these results are doubtful; see the notes after them."], "values": [{"quantity": "adsorption energy", "definition": "The energy with the molecule in the lowest place that was found, less that of the surface and the molecule apart, so it's negative where it binds. No path from the gas was calculated. Forms in which it takes a covering atom from the surface, which can lie lower, were passed over.", "eV": {"r²SCAN+rVV10": -2.62, "HSE06-D3(BJ)": -2.3, "rev-vdW-DF2": -2.52, "RPBE": -2.02}, "agreement": "The slab's 3 methods with dispersion agree on the sign, and span 0.32 eV, or 12% of r²SCAN+rVV10's value. RPBE, without dispersion, has the same sign as r²SCAN+rVV10."}], "notes": ["HSE06-D3(BJ)'s values are less sure, since the program warned of the state “AlCH₃ on the surface” (gap may close)."], "states": {"about": "All of these are r²SCAN+rVV10's, unless a key names another method. An atom's number is its place in the cell, and a bonded neighbour is any atom within about 1.3 times the sum of the covalent radii, which at a saddle can be a mere contact. A slab's gap and edges are those of the whole thin slab at its k-points, surface states and underside included, so they aren't the material's own. Those points omit Γ, so they can overstate even the slab's gap, and serve only to compare states. Where a molecule has no bound empty level, its LUMO is a state of its box. The dipole is the whole cell's, and is positive where its positive end is on top.", "each": [{"state": "the surface", "formula": "In₄₈N₅₁H₂₇", "forms_relaxed_by_dft": 1, "gap_eV": {"r²SCAN+rVV10": 1.37, "HSE06-D3(BJ)": 1.98}, "band_edges_from_the_vacuum_eV": {"r²SCAN+rVV10": {"highest_filled": -4.45, "lowest_empty": -3.08}, "HSE06-D3(BJ)": {"highest_filled": -4.82, "lowest_empty": -2.84}}, "dipole_e_Å": 0.19}, {"state": "AlCH₃ in the gas", "formula": "AlCH₃", "bonded_neighbours_Å": {"Al1": "C2 1.98", "C2": "H4 1.10, H3 1.10, H5 1.10, Al1 1.98"}, "bader_charges_e": {"Al1": 0.81, "C2": -0.78}, "homo_lumo_gap_eV": {"r²SCAN+rVV10": 2.89, "HSE06-D3(BJ)": 3.46}}, {"state": "AlCH₃ on the surface", "formula": "AlIn₄₈CH₃₀N₅₁", "forms_relaxed_by_dft": 2, "bonded_neighbours_Å": {"Al127": "N1 1.89, N6 1.97, N3 1.99, C128 1.95", "C128": "H131 1.09, H130 1.09, H129 1.10, Al127 1.95"}, "bader_charges_e": {"Al127": 2.44, "C128": -0.74}, "gap_eV": {"r²SCAN+rVV10": 0.53, "HSE06-D3(BJ)": 0.59}, "band_edges_from_the_vacuum_eV": {"r²SCAN+rVV10": {"highest_filled": -2.96, "lowest_empty": -2.43}, "HSE06-D3(BJ)": {"highest_filled": -2.83, "lowest_empty": -2.24}}, "dipole_e_Å": 0.24, "positions_Å": "N1 3.97 0.20 17.75; N3 1.39 1.70 18.00; N6 3.94 3.16 18.03; Al127 3.19 1.52 18.84; C128 3.16 1.48 20.79; H129 2.66 0.59 21.17; H130 4.18 1.47 21.21; H131 2.65 2.34 21.23"}]}, "notes_on_the_results": {"doubts": ["With the molecule on it, the slab's own N6–In20 parted, so the adsorption energy includes that opening."]}, "run_times": ["relaxations with the learned potential PET-MAD and D3(BJ) (131 atoms): 175 s on 8 vCPUs (AMD EPYC).", "r²SCAN+rVV10 relaxation in our DFT code, with the learned potential PET-MAD choosing the steps, 3 runs (126 to 131 atoms): 112 to 167 s each on 16 vCPUs (AMD EPYC, Intel Xeon).", "r²SCAN+rVV10 single point in our DFT code, with a search for lower electronic states, 3 runs (126 to 131 atoms): 156 to 375 s each on 16 vCPUs (AMD EPYC, AMD EPYC 9755, Intel Xeon).", "rev-vdW-DF2 single point in our DFT code, with a search for lower electronic states, 2 runs (126 to 131 atoms): 135 to 181 s each on 16 vCPUs (AMD EPYC, AMD EPYC 9755).", "RPBE single point in our DFT code, with a search for lower electronic states, 2 runs (126 to 131 atoms): 150 to 165 s each on 16 vCPUs (AMD EPYC, AMD EPYC 9755).", "HSE06-D3(BJ) single point in our DFT code, with a search for lower electronic states, 2 runs (126 to 131 atoms): 26 to 32 s each on one H100.", "ωB97M-V single point in our DFT code, with a search for lower electronic states (126 atoms): 68 s on one H100.", "r²SCAN+rVV10 relaxation of a molecule in our DFT code, with the learned potential PET-MAD choosing the steps (5 atoms): 15 s on 8 vCPUs (AMD EPYC).", "r²SCAN+rVV10 single point of a molecule in our DFT code, with a search for lower electronic states (5 atoms): 24 s on 8 vCPUs (AMD EPYC).", "rev-vdW-DF2 single point of a molecule in our DFT code, with a search for lower electronic states (5 atoms): 20 s on 8 vCPUs (Intel Xeon).", "RPBE single point of a molecule in our DFT code, with a search for lower electronic states (5 atoms): 14 s on 8 vCPUs (Intel Xeon).", "HSE06-D3(BJ) single point of a molecule in our DFT code, with a search for lower electronic states (5 atoms): 15 s on 8 vCPUs (Intel Xeon).", "ωB97M-V single point of a molecule in our DFT code, with a search for lower electronic states (5 atoms): 54 s on 8 vCPUs (Intel Xeon)."]}